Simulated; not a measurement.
{"formula": "NH4BePO4", "space_group": "Pna2_1", "property": "orbital make-up of the electronic states", "method": {"name": "r²SCAN, with Löwdin's projections of the states", "program": "our DFT code", "known_error": "In our tests on 61 crystals, our DFT code and VASP agreed within 0.05 eV on a centre and 1 point on a share nine times in ten, but another choice of orbitals often changes a share by 10 to 60% of itself, and typically moves a centre by 0.1 eV, or by 0.3 for an early metal's d and 0.7 for a metal's p."}, "notes": ["Our DFT code projects the states on free atoms' orbitals, made orthogonal by Löwdin's method, and our own script averages over energy, so counts and shares are approximate.", "A shell's centre is the mean energy of the middle 80% of its filled states, over all its element's atoms, and its marks are the means around their 10% and 90% points. Its count includes its share of the bonds, so a formally empty shell has one too.", "What a shell has below the lowest energy that is counted, as in the 2s bands of N, O and F, is left out, so its count can be short.", "Energies are from the valence-band top, and states are counted down to −12 eV. A shell may have gaps between its marks, so its centre is a mean and needn't be a level. Weight in a distant band can pull a mark far out, and the centre too.", "The shares of the highest filled and the lowest empty state are means over any states that are degenerate with them. Those within 0.3 eV can differ, since a flatter band nearby can outweigh that state.", "The remaining notes are on the crystal's structure and ground state.", "The gap in r²SCAN is typically 20 to 30% too narrow, by our tests."], "caution": "Some of these results are doubtful; see the notes after them.", "structure": {"cell": {"a": 8.721, "b": 8.588, "c": 4.936}, "sites": [["N", "4a", 0.0039, 0.1946, 0], ["H", "4a", 0.0068, 0.2938, 0.1146], ["H", "4a", 0.01, 0.2251, 0.8001], ["H", "4a", 0.0976, 0.8627, 0.5436], ["H", "4a", 0.0993, 0.1295, 0.0539], ["Be", "4a", 0.1748, 0.4072, 0.4858], ["P", "4a", 0.1841, 0.5855, 0.9862], ["O", "4a", 0.0104, 0.6076, 0.9929], ["O", "4a", 0.2328, 0.455, 0.1833], ["O", "4a", 0.2357, 0.5383, 0.6986], ["O", "4a", 0.2385, 0.2373, 0.5673]], "relaxed_in": "r²SCAN", "starting_structure": "a calculated one from the Materials Project"}, "values": {"filled_shells": {"N 2p": {"electrons_per_atom": 4.2, "centre_eV": -7.1, "lower_mark_eV": -7.4, "upper_mark_eV": -4.8}, "H 1s": {"electrons_per_atom": 0.5, "centre_eV": -7.19, "lower_mark_eV": -7.5, "upper_mark_eV": -6.6}, "P 3p": {"electrons_per_atom": 1.1, "centre_eV": -5.15, "lower_mark_eV": -6.7, "upper_mark_eV": -2.4}, "O 2p": {"electrons_per_atom": 5.1, "centre_eV": -2.73, "lower_mark_eV": -6.7, "upper_mark_eV": -0.5}}, "shares_within_0.3_eV_of_the_valence_band_top_percent": {"O 2p": 97, "N 2p": 1, "the rest": 2}, "shares_within_0.3_eV_of_the_conduction_band_bottom_percent": {"H 1s": 33, "O 2p": 1, "N 2p": 1, "the rest": 65}, "shares_of_the_highest_filled_state_percent": {"O 2p": 98, "the rest": 1}, "shares_of_the_lowest_empty_state_percent": {"H 1s": 36, "the rest": 64}}, "ground_state": {"method": "r²SCAN", "program": "our DFT code", "energy_above_hull_meV_per_atom": 0, "magnetic_order": "none"}, "notes_on_the_results": {"notes": ["The rest of the states lies in shells that aren't named, such as most elements' outer s, or in no orbital, as between the atoms. At the conduction-band bottom it is so large that the named shells are a poor description."]}, "run_times": {"this_property": ["Our DFT code, r²SCAN single point with density of states (44 atoms, 45 k-points, 539-point k-mesh for the density of states): 61 s on 16 vCPUs (AMD EPYC)."]}}